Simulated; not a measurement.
{"formula": "GdAl3C3", "space_group": "P6_3/mmc", "property": "electric field gradients and quadrupole couplings", "method": {"name": "r²SCAN", "program": "dft", "known_error": "In our tests on 74 crystals, none a known magnet or with a U, 83 quadrupole couplings lay typically 10% from the measured ones, but small ones can be far off, and in four salts with nearly degenerate d orbitals Fe's Mössbauer splittings were mostly 1.6 to 3 times too large."}, "notes": ["The gradients are for atoms at rest. Vzz is the tensor's principal value of largest size. A coupling is the size of eQVzz/h, for the isotope's tabulated quadrupole moment Q (Stone, IAEA, INDC(NDS)-0833, 2021). A site's number counts its element's sites in the structure's order.", "Spin–orbit coupling is left out, which can move the gradients at and beside Gd. In our tests it moved some heavy elements' by next to nothing, and Bi's in Bi₂Se₃ by over half.", "The gradient at Gd is less sure than the known error says: in our tests on three metals, Gd's was 0.4 to 1.6 times the measured one.", "The gradients are those of the magnetic state, whose order, uneven filling of the orbitals or slight distortion can give a site a gradient or an asymmetry that the structure's symmetry forbids. Where it makes a site's atoms differ, the largest is given. An NQR line leaves out the hyperfine field of that order, which would split it.", "The remaining notes are on the crystal's structure and ground state.", "r²SCAN can choose the wrong magnetic order in a metal."], "caution": "Some of these results are doubtful; see the notes after them.", "structure": {"cell": {"a": 3.433, "c": 17.386}, "sites": [["Gd", "2a", 0, 0, 0], ["Al", "2c", "1/3", "2/3", 0.25], ["Al", "4f", "1/3", "2/3", 0.635], ["C", "2d", "1/3", "2/3", 0.75], ["C", "4f", "1/3", "2/3", 0.0949]], "relaxed_in": "r²SCAN", "starting_structure": "a calculated one from the Materials Project"}, "values": {"sites": {"Gd": {"Vzz_1e21_V_per_m2": -6.78, "asymmetry": 0.0, "isotope": "155Gd", "quadrupole_coupling_size_MHz": 208, "highest_NQR_line_MHz": 104}, "Al1": {"Vzz_1e21_V_per_m2": 6.38, "asymmetry": 0.0, "Vzz_axis": "along c", "isotope": "27Al", "quadrupole_coupling_size_MHz": 22.6, "highest_NQR_line_MHz": 6.79}, "Al2": {"Vzz_1e21_V_per_m2": -0.9, "asymmetry": 0.0, "Vzz_axis": "along c (towards a neighbouring C)", "isotope": "27Al", "quadrupole_coupling_size_MHz": 3.19, "highest_NQR_line_MHz": 0.958}, "C1": {"Vzz_1e21_V_per_m2": 0.67, "asymmetry": 0.0}, "C2": {"Vzz_1e21_V_per_m2": 0.04}}}, "ground_state": {"method": "r²SCAN", "program": "dft", "energy_above_hull_meV_per_atom": 0, "magnetic_order": "ferromagnetic", "kind_of_order_is_decided_in_this_method": false}, "notes_on_the_results": {"notes": ["By Löwdin's projections, Al1's p orbital along the axis of Vzz holds 0.43 electrons, and the two across it 0.52 each on average; Al2's p orbital along the axis of Vzz holds 0.56 electrons, and the two across it 0.54 each on average. These counts move charge from anions to cations, so they compare only between sites with like neighbours, and to about 0.03 electron. In our tests an imbalance of under 0.2 electron followed the gradient poorly.", "At Gd, C1 and C2, a coarser mesh of k-points may change the gradient by up to a quarter, or by 0.04 × 10²¹ V/m² where it is small.", "At C2 the asymmetry comes out as 0.00. Only Vzz is given as a value, and it shows only that the gradient is near zero, since in a metal so small a one may be mostly the k-mesh's noise.", "The remaining notes are on the crystal's structure and ground state.", "The magnetic order is undecided, since the lowest states are too close to rank with confidence."]}, "run_times": {"this_property": ["r²SCAN single point with electric field gradients, 2 runs (14 atoms, spin-polarised): 10 s (588 k-points) and 29 s (1,444 k-points) on 16 vCPUs (AMD EPYC).", "r²SCAN single point (14 atoms, 784 k-points, spin-polarised): 20 s on 16 vCPUs (AMD EPYC).", "Together these used 16 vCPU-minutes."]}}